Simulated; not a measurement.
{"formula": "NiWO4", "space_group": "C2/m", "property": "electric field gradients and quadrupole couplings", "method": {"name": "r²SCAN+U (U = 2.4 eV on Ni and 3 eV on W)", "program": "our DFT code", "known_error": "In our tests on 74 crystals, none a known magnet or with a U, 83 quadrupole couplings lay typically 10% from the measured ones, but small ones can be far off, and in four salts with nearly degenerate d orbitals Fe's Mössbauer splittings were mostly 1.6 to 3 times too large."}, "notes": ["The gradients are for atoms at rest. Vzz is the tensor's principal value of largest size. A coupling is the size of eQVzz/h, for the isotope's tabulated quadrupole moment Q (Stone, IAEA, INDC(NDS)-0833, 2021). A site's number counts its element's sites in the structure's order.", "Spin–orbit coupling is left out, which can move the gradients at and beside W. In our tests it moved some heavy elements' by next to nothing, and Bi's in Bi₂Se₃ by over half.", "We haven't compared a gradient at W1 and W2 with measurement, so the known error doesn't cover it.", "The gradients are those of the magnetic state, whose order, uneven filling of the orbitals or slight distortion can give a site a gradient or an asymmetry that the structure's symmetry forbids. Where it makes a site's atoms differ, the largest is given. An NQR line leaves out the hyperfine field of that order, which would split it.", "The remaining notes are on the crystal's structure and ground state.", "In our tests on oxides of divalent Mn or Ni, the gap in r²SCAN with a U was mostly too narrow, by up to 1.8 eV.", "r²SCAN+U can choose the wrong magnetic order, or give one to a crystal that really has none."], "caution": "Some of these results are doubtful; see the notes after them.", "values": {"sites": {"Ni1": {"Vzz_1e21_V_per_m2": 1.56, "asymmetry": 0.32, "isotope": "61Ni", "quadrupole_coupling_size_MHz": 6.11, "highest_NQR_line_MHz": 3.11}, "Ni2": {"Vzz_1e21_V_per_m2": -0.36, "asymmetry": 0.59, "isotope": "61Ni", "quadrupole_coupling_size_MHz": 1.42, "highest_NQR_line_MHz": 0.747}, "W1": {"Vzz_1e21_V_per_m2": -18.3, "asymmetry": 0.86}, "W2": {"Vzz_1e21_V_per_m2": 15.8, "asymmetry": 0.83}, "O1": {"Vzz_1e21_V_per_m2": 4.07, "asymmetry": 0.88, "Vzz_axis": "at 12° to its shortest bond (to W)", "isotope": "17O", "quadrupole_coupling_size_MHz": 2.52, "highest_NQR_line_MHz": 0.68}, "O2": {"Vzz_1e21_V_per_m2": -4.41, "asymmetry": 0.76, "Vzz_axis": "at 81° to its shortest bond (to W)", "isotope": "17O", "quadrupole_coupling_size_MHz": 2.73, "highest_NQR_line_MHz": 0.751}, "O3": {"Vzz_1e21_V_per_m2": -4.26, "asymmetry": 0.83, "Vzz_axis": "at 79° to its shortest bond (to W)", "isotope": "17O", "quadrupole_coupling_size_MHz": 2.64, "highest_NQR_line_MHz": 0.717}, "O4": {"Vzz_1e21_V_per_m2": -2.5, "asymmetry": 0.75, "Vzz_axis": "at 84° to its shortest bond (to W)", "isotope": "17O", "quadrupole_coupling_size_MHz": 1.55, "highest_NQR_line_MHz": 0.427}, "O5": {"Vzz_1e21_V_per_m2": -2.65, "asymmetry": 0.57, "Vzz_axis": "at 83° to its shortest bond (to W)", "isotope": "17O", "quadrupole_coupling_size_MHz": 1.64, "highest_NQR_line_MHz": 0.466}}}, "structure": {"cell": {"a": 9.634, "b": 8.781, "c": 7.724, "beta": 114.43}, "sites": [["Ni", "4g", 0, 0.1876, 0], ["Ni", "4i", 0.1873, 0, 0.3429], ["W", "4h", 0, 0.2152, 0.5], ["W", "4i", 0.2159, 0, 0.8631], ["O", "4i", 0.1516, 0, 0.0627], ["O", "4i", 0.1501, 0, 0.5866], ["O", "8j", 0.0049, 0.1503, 0.7392], ["O", "8j", 0.1564, 0.3369, 0.5768], ["O", "8j", 0.162, 0.3439, 0.0794]], "relaxed_in": "r²SCAN+U (U = 2.4 eV on Ni and 3 eV on W)", "starting_structure": "a guess, made by putting other elements into another crystal's structure, and relaxing or resizing it with learned potentials"}, "ground_state": {"method": "r²SCAN+U", "program": "our DFT code", "energy_above_hull_meV_per_atom": 35, "magnetic_order": "ferromagnetic", "kind_of_order_is_decided_in_this_method": false}, "notes_on_the_results": {"notes": ["By Löwdin's projections, O1's p orbital along the axis of Vzz holds 1.62 electrons, and the two across it 1.73 each on average; O2's p orbital along the axis of Vzz holds 1.76 electrons, and the two across it 1.66 each on average; O3's p orbital along the axis of Vzz holds 1.75 electrons, and the two across it 1.66 each on average. These counts move charge from anions to cations, so they compare only between sites with like neighbours, and to about 0.03 electron. In our tests an imbalance of under 0.2 electron followed the gradient poorly.", "The gradient at Ni1 and Ni2 is less sure than the known error says. In our repeats of gradients over 0.3 × 10²¹ V/m² that passed our other checks, our DFT code's and VASP's sizes differed by over a quarter at 17 of 48 sites of Ni and 12 of 44 of Ir, against 4% of all others.", "Where the asymmetry is near 1, Vzz's sign and axis say little.", "The remaining notes are on the crystal's structure and ground state.", "The crystal lies 35 meV per atom above another structure of this formula, a measured one (COD 8103678) in space group P2/c.", "The magnetic order is undecided, since the lowest states are too close to rank with confidence.", "The gap depends on the order: in r²SCAN+U and on the same k-points, another state, with opposed spins and no net moment, has a gap that is 0.25 eV wider."]}, "run_times": {"this_property": ["Our DFT code, r²SCAN+U single point with electric field gradients (24 atoms, 256 k-points, spin-polarised): 62 s on 16 vCPUs (AMD EPYC).", "Our DFT code, r²SCAN+U single point (24 atoms, 256 k-points, spin-polarised): 78 s on 16 vCPUs (AMD EPYC).", "Together these used 37 vCPU-minutes."]}}